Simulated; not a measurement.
{"formula": "La5Te5S", "space_group": "C2/m", "property": "optical response and colour of a metal", "method": {"name": "r²SCAN+rVV10", "program": "dft", "known_error": "In our tests on 21 metals, its reflectance near 633 nm missed the measured one by 4 percentage points in the median, but by 19 to 28 in copper, TiN and AuAl₂, and in an earlier test by 38 in VN."}, "notes": ["The spectrum is that of independent particles, without local fields or spin–orbit coupling. The free electrons' damping isn't calculated, but taken as 0.1 eV. The transitions between bands are smeared by 0.1 eV, and their lifetimes, which would smooth peaks and dips, are left out.", "A reflectance is a flat surface's at normal incidence, and the colour is that of its mirror reflection in daylight. They and ε are means over polarisations. The film is free-standing and has that mean ε, and the sunlight is AM1.5G. The sphere is far smaller than the wavelength, and a value for a range is a mean over photon energy.", "r²SCAN+rVV10 misplaces the f levels of La, so the transitions from or to them are unreliable.", "The lowest plasmon is taken as the first energy at which ε₁ rises through zero with an ε₂ under 2, or under 5 if that zero is sharp. The strongest peak of energy loss can lie far higher."], "structure": {"cell": {"a": 14.205, "b": 6.357, "c": 8.905, "beta": 108.64}, "sites": [["La", "2a", 0, 0, 0], ["La", "4i", 0.3435, 0, 0.1589], ["La", "4i", 0.3434, 0, 0.6821], ["Te", "2d", 0, 0.5, 0.5], ["Te", "4i", 0.1624, 0, 0.8226], ["Te", "4i", 0.1709, 0, 0.3368], ["S", "2b", 0, 0.5, 0]], "relaxed_in": "r²SCAN+rVV10", "starting_structure": "a calculated one from the Alexandria database"}, "values": {"unscreened_plasma_energy_of_free_electrons_eV": 3.09, "least_unscreened_plasma_energy_over_polarisations_eV": 2.6, "polarisation_of_plasmon_and_onset": "in the direction in which the crystal conducts best", "lowest_plasmon_eV": 1.33, "interband_onset_eV": null, "width_of_clear_window_above_plasmon_eV": 0.08, "reflectance_percent": {"450 nm": 24, "550 nm": 22, "633 nm": 19, "650 nm": 17}, "permittivity_at_633_nm": {"ε1": 5.6, "ε2": 2.3}, "interband_ε2": {"0.5 eV": 11, "0.75 eV": 14, "1 eV": 6.8, "1.25 eV": 3.0, "1.5 eV": 1.8, "2 eV": 2.4, "3 eV": 4.3, "5 eV": 8.0}, "colour_CIELAB": {"L*": 54, "a*": -2, "b*": -5, "C*": 5}, "sunlight_absorbed_by_an_opaque_piece_percent": 67, "daylight_through_a_10_nm_film_percent": 68, "width_of_hyperbolic_range_eV": 0.0, "absorption_of_a_small_sphere_in_water_um2_per_um3": {"400 to 700 nm": 8.4, "700 to 1350 nm": 17}, "mean_interband_ε2_from_800_to_2500_nm": 7.1}, "ground_state": {"method": "r²SCAN+rVV10", "program": "dft", "energy_above_hull_meV_per_atom": 60, "magnetic_order": "none"}, "notes_on_the_results": {"notes": ["The free electrons' plasma energy is 3.09 eV (3.6 along b, 2.9 nearly perpendicular to the ab plane and 2.6 at 8° from a). The plasmon is given for light polarised in the direction in which the crystal conducts best. With the transitions between bands, the lowest plasmon lies at 1.33 eV, where that polarisation's ε₁ rises through zero and ε₂, with the free electrons' part, is 1.5.", "Up to 8 eV, the mean ε₂ of the transitions between bands has local peaks of 14 at 0.7 eV and 8.0 at 5.5 eV. For light polarised in the direction in which the crystal conducts best, the ε₂ of the transitions between bands is already over 1 at 0.3 eV, the lowest energy that is looked at, so no onset is given. It stays under 1 from the plasmon up to 1.41 eV, which is a clear window of 0.08 eV, less than the transitions are smeared by.", "Between 0.5 and 5 eV, a small sphere of it in water absorbs with its most prominent peak at 1.15 eV, where its cross-section for each volume is 34 μm² per μm³ and ε is −3.1 + 1.9i for the polarisation that absorbs most. The sphere's plasmon needs ε₁ near −3.5 and a small ε₂.", "From 6.00 eV to 6.43 eV, ε₁ is negative for one polarisation and positive for another, and that is the widest of several such stretches. But to count as hyperbolic it has to be larger in size than ε₂ in both, and no such range is 0.05 eV wide. Within that stretch it comes nearest at 6.16 eV, where ε is −0.71 + 6.9i along b and 1.6 + 8.1i nearly perpendicular to the ab plane."]}, "run_times": {"this_property": ["r²SCAN+rVV10 single point with independent-particle optics (11 atoms, 200 k-points, 100-point k-mesh for the optics, 233 bands, k·p interpolation between the k-points): 80 s on 16 vCPUs (AMD EPYC)."]}}